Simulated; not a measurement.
{"formula": "CaAl12Si4O27", "space_group": "P-3", "property": "effective masses", "method": {"name": "r²SCAN without spin–orbit coupling or phonons, as the bare bands' conductivity masses, averaged over each edge's carriers at 300 K", "program": "The DFT code and BoltzTraP2 26.3.1", "known_error": "We have no test on bands as narrow as its holes', whose masses depend strongly on the functional, and whose real carriers often hop as small polarons, while in our tests the electrons' masses of 12 semiconductors were 8% off HSE06's."}, "notes": ["A carrier's mass is the harmonic mean over directions.", "The distance to the next band is the least at one k-point, among the states within 0.1 eV of the edge.", "Coordinates of k are in the reciprocal axes of the conventional cell.", "The remaining notes are on the crystal's structure and ground state.", "The measured crystal that matches it was made under high pressure, and may be only metastable at normal pressure.", "The gap in r²SCAN is typically 20 to 30% too narrow, by our tests."], "structure": {"cell": {"a": 7.232, "c": 8.61}, "sites": [["Ca", "1a", 0, 0, 0], ["Al", "6g", 0.0501, 0.2568, 0.3535], ["Al", "6g", 0.0859, 0.4532, 0.8652], ["Si", "2d", "1/3", "2/3", 0.1413], ["Si", "2d", "1/3", "2/3", 0.5535], ["O", "1b", 0, 0, 0.5], ["O", "2d", "1/3", "2/3", 0.7507], ["O", "6g", 0.045, 0.2252, 0.7587], ["O", "6g", 0.1039, 0.4918, 0.2383], ["O", "6g", 0.1551, 0.6984, 0.0008], ["O", "6g", 0.1648, 0.744, 0.5079]], "relaxed_in": "r²SCAN", "starting_structure": "a measured one from the Crystallography Open Database"}, "values": {"electron_mass_mₑ": 0.47, "electron_masses_by_direction_mₑ": {"in the ab plane": 0.45, "along c": 0.51}, "electron_density_of_states_mass_mₑ": 0.46, "effective_density_of_conduction_states_at_300_K_per_cm3": 7.8e+18, "conduction_bottom_at": "Γ", "distance_to_the_next_conduction_band_eV": 0.66, "hole_mass_mₑ": 8.4, "hole_masses_by_direction_mₑ": {"in the ab plane": 7.7, "along c": 10}, "hole_density_of_states_mass_mₑ": 18, "effective_density_of_valence_states_at_300_K_per_cm3": 1.9e+21, "valence_top_at": "near k = (0.53, −0.28, 0.22)", "distance_to_the_next_valence_band_eV": 0.0}, "ground_state": {"method": "r²SCAN", "program": "dft", "energy_above_hull_meV_per_atom": 27, "magnetic_order": "none"}, "run_times": {"this_property": ["r²SCAN single point with band energies, 5 runs (44 atoms, 24 k-points): from 9 s (bands at 28 k-points) to 49 s (bands at 218 k-points) on 16 vCPUs (AMD EPYC), summing to 2.9 min.", "r²SCAN single point with band energies (44 atoms, 24 k-points, bands at 1 k-point): 14 s on 4 vCPUs (AMD EPYC).", "BoltzTraP2, band interpolation and Boltzmann transport (44 atoms, 8 bands, 473 irreducible k-points): 6 s on 4 vCPUs (AMD EPYC).", "Together these used 47 vCPU-minutes."]}}